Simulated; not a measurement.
{"formula": "LaOs4As12", "space_group": "Im-3", "property": "plasma frequency and Fermi velocity", "method": {"name": "r²SCAN", "program": "The DFT code and BoltzTraP2 26.3.1", "known_error": "In our tests on 28 metals, its plasma frequencies missed the measured ones by 13% in the median and were mostly too high, most of all in the magnets Fe and FeSn, at 1.7 and 2.6 times the measured."}, "notes": ["BoltzTraP2 interpolated the bands from 273 irreducible k-points. The sums over the Fermi surface are at 300 K, without spin–orbit coupling. The plasma frequency is Drude's, unscreened. All electrons are taken to have one mean free path λ, which isn't calculated. Correlations that make electrons heavier are left out."], "structure": {"cell": {"a": 8.576}, "sites": [["La", "2a", 0, 0, 0], ["Os", "8c", 0.25, 0.25, 0.25], ["As", "24g", 0, 0.1493, 0.3489]], "relaxed_in": "r²SCAN", "starting_structure": "a calculated one from the Materials Project"}, "values": {"plasma_frequency_eV": 2.08, "rms_fermi_velocity_1e5_m_per_s": 2.36, "resistivity_times_mean_free_path_1e-16_ohm_m2": 31.8}, "ground_state": {"method": "r²SCAN", "program": "dft", "energy_above_hull_meV_per_atom": 0, "magnetic_order": "none"}, "notes_on_the_results": {"notes": ["On their own k-mesh, these sums have 0.55 states per eV and atom at the Fermi level.", "The remaining notes are on the crystal's structure and ground state.", "The ground state's Fermi level lies about 0.9 eV below a gap of about 0.5 eV, with 1 hole between them for every 17 atoms."]}, "run_times": {"this_property": ["r²SCAN single point with band energies, 7 runs (17 atoms, 6×6×6 k-mesh): from 8 s (bands at 23 k-points) to 42 s (bands at 320 k-points) on 16 vCPUs (AMD EPYC), summing to 3.0 min.", "BoltzTraP2, band interpolation and Boltzmann transport, 4 runs (17 atoms): from 2 s (7 bands, 45 irreducible k-points) to 4 s (9 bands, 273 irreducible k-points) on 4 vCPUs (AMD EPYC), summing to 13 s.", "Together these used 49 vCPU-minutes."]}}